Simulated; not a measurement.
{"formula": "Nb3Ni2Pt3", "space_group": "Immm", "property": "plasma frequency and Fermi velocity", "method": {"name": "r²SCAN", "program": "The DFT code and BoltzTraP2 26.3.1", "known_error": "In our tests on 28 metals, its plasma frequencies missed the measured ones by 13% in the median and were mostly too high, most of all in the magnets Fe and FeSn, at 1.7 and 2.6 times the measured."}, "notes": ["BoltzTraP2 interpolated the bands from 711 irreducible k-points. The sums over the Fermi surface are at 300 K, without spin–orbit coupling. The plasma frequency is Drude's, unscreened. All electrons are taken to have one mean free path λ, which isn't calculated. Correlations that make electrons heavier are left out."], "values": {"plasma_frequency_eV": 4.36, "rms_fermi_velocity_1e5_m_per_s": 3.56, "resistivity_times_mean_free_path_1e-16_ohm_m2": 10.4, "lowest_plasma_frequency_eV": 3.33, "highest_plasma_frequency_eV": 5.52, "resistivity_times_mean_free_path_along_best_axis_1e-16_ohm_m2": 7.12, "resistivity_times_mean_free_path_along_worst_axis_1e-16_ohm_m2": 16.0}, "structure": {"cell": {"a": 3.942, "b": 3.999, "c": 15.035}, "sites": [["Nb", "2a", 0, 0, 0], ["Nb", "4j", 0.5, 0, 0.1381], ["Ni", "4i", 0, 0, 0.2502], ["Pt", "2c", 0.5, 0.5, 0], ["Pt", "4j", 0.5, 0, 0.368]], "relaxed_in": "r²SCAN", "starting_structure": "a calculated one from the Alexandria database"}, "ground_state": {"method": "r²SCAN", "program": "dft", "energy_above_hull_meV_per_atom": 80, "magnetic_order": "none"}, "notes_on_the_results": {"notes": ["The plasma frequency is 5.52 eV along b, 3.93 along a and 3.33 along c, with a root mean square of 4.36. On their own k-mesh, these sums have 0.85 states per eV and atom at the Fermi level.", "The resistivity times λ is 7.12 × 10⁻¹⁶ Ω m² along b, 11.7 along a and 16.0 along c, with a harmonic mean of 10.4."]}, "run_times": {"this_property": ["r²SCAN single point with band energies (8 atoms, 384 k-points, bands at 110 k-points): 47 s on 4 vCPUs (Intel Xeon).", "r²SCAN single point with band energies, 4 runs (8 atoms, 384 k-points): from 9 s (bands at 278 k-points) to 23 s (bands at 320 k-points) on 16 vCPUs, summing to 63 s.", "BoltzTraP2, band interpolation and Boltzmann transport, 3 runs (8 atoms, 8 bands): from 8 s (711 irreducible k-points) to 9 s (278 irreducible k-points) on 4 vCPUs (AMD EPYC), summing to 26 s.", "Together these used 22 vCPU-minutes."]}}